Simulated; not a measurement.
{"series": "Knocking the modifier's own atom off bare Al(100), along the normal (1 in the cell, or 0.8 per nm²)", "what_changes": "the modifier, and with it the site", "about": "These values are gathered from the members' own records, and the series may have further members that aren't given here. A pair of members is compared in the methods that have both. The methods disagree on it if two put it in opposite orders, each by more than any stated margin, and it's otherwise too close to tell if one is within that margin. Signs are counted likewise. A percentage is null where the mean size is within the margin. Agreement between methods doesn't show that they're right.", "quantities": [{"quantity": "the least kick that takes it off, in eV", "methods_and_checks": ["Molecular dynamics in r²SCAN in VASP, on few k-points, with each threshold found to within 3%. Where surfaces are compared, each has one site, chosen for its few bonds to the host, and beside a foreign atom if any is. It needn't be the easiest site. A group's atoms all get the same velocity, and the threshold for a recoil of just one of them could be quite different. A sample was searched again in other functionals. Three thresholds in r²SCAN were checked against electron-beam damage. A threshold's largest part is the energy to free an atom, which was checked by 24 elements' cohesive energies, without zero-point or spin–orbit terms. In r²SCAN those are a mean of 0.36 eV (6%) off, and the differences between elements 0.51 eV (25%), of which 94% have the right sign. The three thresholds meet the marks that were set beforehand, but those differences miss theirs, of 20%, so a comparison between elemental solids is rough."], "members": [{"member": "added Cl: Cl from atom 80, with 2 bonds to Al", "note": "Its own record lists doubts.", "r²SCAN": 3.88}, {"member": "added F: F from atom 80, with 2 bonds to Al", "note": "Its own record lists doubts.", "r²SCAN": 5.77}, {"member": "added O: O from atom 80, with 3 bonds to Al", "r²SCAN": 8.8}]}, {"quantity": "the frozen removal energy, in eV", "methods_and_checks": ["In VASP, on few k-points. The energy to take the kicked atoms far away with every atom frozen, theirs and the slab's, as single points on the r²SCAN structure. The slab and the free atoms are each neutral, and each the lowest that a few starting spins led to. The other methods start from r²SCAN's electronic states, and only rVV10 has long-range dispersion. Nothing relaxes, so it's more than a desorption energy. It can't be measured."], "members": [{"member": "added Cl: Cl from atom 80, with 2 bonds to Al", "note": "Its own record lists doubts.", "r²SCAN": 3.43, "r²SCAN+rVV10": 3.54, "PBEsol": 3.69, "RPBE": 3.1}, {"member": "added F: F from atom 80, with 2 bonds to Al", "note": "Its own record lists doubts.", "r²SCAN": 5.24, "r²SCAN+rVV10": 5.29, "PBEsol": 5.51, "RPBE": 4.84}, {"member": "added O: O from atom 80, with 3 bonds to Al", "r²SCAN": 7.44, "r²SCAN+rVV10": 7.51, "PBEsol": 7.79, "RPBE": 6.87}], "agreement": {"margin": 0.1, "all methods": {"on_each_member's_sign": {"agree": 3, "disagree": 0}, "on_each_pair's_order": {"agree": 3, "disagree": 0}}, "r²SCAN+rVV10 against r²SCAN": {"on_each_member's_sign": {"agree": 3, "disagree": 0}, "on_each_pair's_order": {"agree": 3, "disagree": 0}, "mean_difference": 0.0767, "mean_absolute_difference_as_percent_of_the_mean_size": 1.4, "mean_absolute_difference_in_changes_between_members_as_percent_of_their_mean_size": 1.5}, "PBEsol against r²SCAN": {"on_each_member's_sign": {"agree": 3, "disagree": 0}, "on_each_pair's_order": {"agree": 3, "disagree": 0}, "mean_difference": 0.293, "mean_absolute_difference_as_percent_of_the_mean_size": 5.5, "mean_absolute_difference_in_changes_between_members_as_percent_of_their_mean_size": 2.2}, "RPBE against r²SCAN": {"on_each_member's_sign": {"agree": 3, "disagree": 0}, "on_each_pair's_order": {"agree": 3, "disagree": 0}, "mean_difference": -0.433, "mean_absolute_difference_as_percent_of_the_mean_size": 8.1, "mean_absolute_difference_in_changes_between_members_as_percent_of_their_mean_size": 6.0}}}]}